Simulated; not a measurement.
{"formula": "BaAg2SnTeS3", "space_group": "P1", "property": "surface energy and band edges", "of": {"face": "(1 -1 1)", "terminations": ["S, with S at 0.13 Å and AgSn at 1.39 Å beneath it as cut", "TeS, with BaAg at 1.29 Å beneath it as cut"]}, "method": {"name": "r²SCAN+rVV10 on a slab", "program": "dft"}, "notes": ["The cut breaks 4.9 Ag–S (2.44 to 2.57 Å), 4.9 Ba–S (3.28 to 3.30 Å), 1.6 Ag–Te (2.67 Å) and 1.6 Ba–Te (3.49 Å) bonds per nm², besides 1.6 Ag–Te (3.53 Å) contacts, for the two new faces together.", "The slab's two sides differ, so its energy and stress are their means, and any pair of numbers is in the order of the terminations.", "The slab is bare and stoichiometric. A learned potential (PET-OMat) chose its cut and starting positions, from which r²SCAN+rVV10 relaxed it, with its middle held.", "The values leave out spin–orbit coupling.", "The remaining notes are on the crystal's structure and ground state.", "r²SCAN+rVV10 puts Cu's and Ag's filled d levels too high, so such a compound's gap is typically 0.6 to 1.1 eV too narrow, and can close."], "caution": "Some of these results are doubtful; see the notes after them.", "values": {"mean_surface_energy_J_per_m2": null, "ionisation_energy_eV": null, "electron_affinity_eV": null}, "structure": {"cell": {"a": 6.389, "b": 6.461, "c": 6.669, "alpha": 112.55, "beta": 114.4, "gamma": 99.25}, "sites": [["Ag", "1a", 0, 0, 0], ["Ag", "1a", 0.3959, 0.3337, 0.018], ["Ba", "1a", 0.2113, 0.6538, 0.5408], ["Sn", "1a", 0.661, 0.1116, 0.4729], ["Te", "1a", 0.0372, 0.5102, 0.9189], ["S", "1a", 0.2908, 0.143, 0.4709], ["S", "1a", 0.6545, 0.1035, 0.1055], ["S", "1a", 0.7195, 0.7677, 0.5132]], "relaxed_in": "r²SCAN+rVV10", "starting_structure": "a calculated one from the Open Quantum Materials Database", "slab": {"atoms": 32, "thickness_A": 14.1, "surface_cell": {"a": 7.29, "b": 8.32, "gamma": 90.9}}}, "ground_state": {"method": "r²SCAN+rVV10", "program": "dft", "energy_above_hull_meV_per_atom": 56, "magnetic_order": "none"}, "notes_on_the_results": {"notes": ["More than 3.5 Å below the face, neighbouring atoms move 0.7 Å against each other as the slab relaxes, so it may no longer be a piece of this crystal. So its figures are unreliable, and none is given as a value."], "on_the_method": {"known_error": "None applies, since it gives no value."}}, "run_times": {"this_property": ["The learned potential PET-OMat, first guess at the structure, which DFT may not use (8 atoms): 10 s on 4 vCPUs (Intel Xeon).", "The learned potential PET-OMat, screening and relaxations of candidate slabs, 6 runs (at most 128 atoms): from 60 s (1 face) to 3.1 min (13 faces) on 16 vCPUs, summing to 9.3 min.", "r²SCAN+rVV10 single point, 19 runs: from 9 s (8 atoms, 160 k-points) to 5.6 min (80 atoms, 45 k-points, cell with vacuum) on 16 vCPUs, summing to 23 min.", "r²SCAN+rVV10 relaxation in a fixed cell (32 atoms, 12 k-points, cell with vacuum, 7 steps): 46 s on 16 vCPUs (AMD EPYC).", "r²SCAN+rVV10 single point with band energies, 2 runs (8 atoms, bands at 1 k-point): 9 s (80 k-points) and 11 s (100 k-points) on 4 vCPUs (AMD EPYC).", "HSE06 single point with band energies (8 atoms, 80 k-points, bands at 2 k-points): 38 s on 16 vCPUs (AMD EPYC).", "Together these used 9.0 vCPU-hours.", "These runs were for 7 cuts of its faces together."]}}